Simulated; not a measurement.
{"formula": "TaNi4Pd", "space_group": "F-43m", "property": "surface energy and work function", "of": {"face": "(1 0 0)", "terminations": ["Pd, with 2 Ni at 0.83 Å beneath it as cut", "2 Ni, with Ta at 0.83 Å beneath it as cut"]}, "method": {"name": "r²SCAN on a slab", "program": "dft", "known_error": "In our r²SCAN tests on four faces of Fe and Ni, work functions were 0.25 to 1.0 eV too low, and Fe's mean surface energy matched measurement; other magnets' are untested."}, "notes": ["The slab was started in the crystal's magnetic order, and no other was tried at the face.", "The surface stress is rough: in our test on one face of a metal, it went from 0.8 to 1.9 N/m with the mesh and the thickness.", "The cut breaks 27.4 Ni–Pd (2.74 Å), 18.3 Ni–Ni (2.34 Å), 18.3 Ta–Ni (2.74 Å) and 9.1 Ta–Pd (2.86 Å) bonds per nm², for the two new faces together.", "The slab's two sides differ, so its energy and stress are their means, and any pair of numbers is in the order of the terminations.", "The slab is bare and stoichiometric. A learned potential (PET-OMat) chose its cut and starting positions, from which r²SCAN relaxed it, with its middle held. A reconstruction may have been missed, and no other thickness was tried.", "The values leave out spin–orbit coupling."], "caution": "Some of these results are doubtful; see the notes after them.", "values": {"mean_surface_energy_J_per_m2": 2.65, "work_function_eV": [4.83, 4.78], "mean_tensile_surface_stress_averaged_over_directions_N_per_m": 2.6, "outer_atoms_move_out_from_slab_middle_A": [{"Pd": -0.2}, {"Ni": 0.03}]}, "structure": {"cell": {"a": 6.616}, "sites": [["Ta", "4a", 0, 0, 0], ["Ni", "16e", 0.6247, 0.6247, 0.6247], ["Pd", "4c", 0.25, 0.25, 0.25]], "relaxed_in": "r²SCAN", "starting_structure": "a calculated one from the Alexandria database", "slab": {"atoms": 24, "thickness_A": 13.2, "surface_cell": {"a": 4.68, "b": 4.68, "gamma": 90.0}}}, "ground_state": {"method": "r²SCAN", "program": "dft", "energy_above_hull_meV_per_atom": 0, "magnetic_order": "ferromagnetic", "kind_of_order_is_decided_in_this_method": false}, "notes_on_the_results": {"notes": ["Those differ slightly, which adds to the error of any difference between the runs, and can by itself fail a check.", "Another cut of this face gives 2.61 J/m².", "The remaining notes are on the crystal's structure and ground state.", "The magnetic order is undecided, since the lowest states are too close to rank with confidence. DFT often gives a metal weak moments that the real one lacks, so this one's may not be real."]}, "run_times": {"this_property": ["The learned potential PET-OMat, first guess at the structure, which DFT may not use (6 atoms): 7 s on 4 vCPUs (AMD EPYC).", "The learned potential PET-OMat, screening and relaxations of candidate slabs, 3 runs (at most 96 atoms): from 58 s (1 face) to 2.2 min (7 faces) on 16 vCPUs (AMD EPYC), summing to 4.3 min.", "r²SCAN relaxation in a fixed cell, with its SCF unconverged (18 atoms, 64 k-points, spin-polarised, cell with vacuum): 6.8 min on 16 vCPUs (Intel Xeon).", "r²SCAN relaxation in a fixed cell (18 atoms, 64 k-points, spin-polarised, cell with vacuum, 4 steps): 20 min on 16 vCPUs (Intel Xeon).", "r²SCAN single point, 6 runs (spin-polarised): from 63 s (18 atoms, 144 k-points, cell with vacuum) to 4.6 min (48 atoms, 81 k-points, cell with vacuum) on 16 vCPUs (Intel Xeon), summing to 17 min.", "r²SCAN single point, 3 runs (6 atoms, spin-polarised): from 3.4 min (2,448 k-points) to 8.2 min (3,024 k-points) on 4 vCPUs (Intel Xeon), summing to 16 min.", "r²SCAN relaxation in a fixed cell, 4 runs (spin-polarised, cell with vacuum): from 2.9 min (30 atoms, 48 k-points, 4 steps) to 5.1 min (48 atoms, 36 k-points, 4 steps) on 16 vCPUs (Intel Xeon), summing to 15 min.", "Together these used 18 vCPU-hours.", "These runs were for 5 cuts of its faces together."]}}